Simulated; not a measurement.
{"formula": "La6In2NF", "space_group": "Fm-3m", "property": "orbital make-up of the electronic states", "method": {"name": "r²SCAN+rVV10, with Löwdin's projections of the states", "program": "our DFT code", "known_error": "In our tests on 61 crystals, our DFT code and VASP agreed within 0.05 eV on a centre and 1 point on a share nine times in ten, but another choice of orbitals often changes a share by 10 to 60% of itself, and typically moves a centre by 0.1 eV, or by 0.3 for an early metal's d and 0.7 for a metal's p."}, "notes": ["Our DFT code projects the states on free atoms' orbitals, made orthogonal by Löwdin's method, and our own script averages over energy, so counts and shares are approximate.", "A shell's centre is the mean energy of the middle 80% of its filled states, over all its element's atoms, and its marks are the means around their 10% and 90% points. Its count includes its share of the bonds, so a formally empty shell has one too.", "What a shell has below the lowest energy that is counted, as in the 2s bands of N, O and F, is left out, so its count can be short.", "Energies are from the Fermi level, and states are counted down to −12 eV, or −17 for In 5s. A shell may have gaps between its marks, so its centre is a mean and needn't be a level. Weight in a distant band can pull a mark far out, and the centre too.", "Densities of states are of both spins, and are converged to about 5%, except beside narrow peaks and in dips. Those at the Fermi level are averaged over about 0.1 eV, so beside a steep edge they take in its tail.", "The rest of the states lies in shells that aren't named, such as most elements' outer s, or in no orbital, as between the atoms. Most metals' empty p shells aren't projected on, so their neighbours' counts and shares take in part of that weight.", "The d shell of La is wide enough to take in part of the neighbours' states, so its weight in the filled states and at the Fermi level can be too high.", "The f shell of La is empty in the free atom, so its count is mixed in from other states, and its weight in the filled states and at the Fermi level depends much on the projection.", "These states are calculated without spin–orbit coupling, which would split In 5p."], "structure": {"cell": {"a": 10.213}, "sites": [["La", "24e", 0.2428, 0, 0], ["In", "8c", 0.25, 0.25, 0.25], ["N", "4a", 0, 0, 0], ["F", "4b", 0.5, 0.5, 0.5]], "relaxed_in": "r²SCAN+rVV10", "starting_structure": "a calculated one from the Alexandria database"}, "values": {"filled_shells": {"La 5d": {"electrons_per_atom": 2.0, "centre_eV": -1.67, "lower_mark_eV": -4.9, "upper_mark_eV": -0.4}, "La 4f": {"electrons_per_atom": 0.1, "centre_eV": -1.92, "lower_mark_eV": -5.2, "upper_mark_eV": -0.2}, "In 5s": {"electrons_per_atom": 1.2, "centre_eV": -5.37, "lower_mark_eV": -5.7, "upper_mark_eV": -4.7}, "In 5p": {"electrons_per_atom": 2.2, "centre_eV": -1.43, "lower_mark_eV": -2.2, "upper_mark_eV": -0.7}, "N 2p": {"electrons_per_atom": 3.8, "centre_eV": -3.8, "lower_mark_eV": -4.0, "upper_mark_eV": -3.7}, "F 2p": {"electrons_per_atom": 5.3, "centre_eV": -8.92, "lower_mark_eV": -9.0, "upper_mark_eV": -8.8}}, "states_at_the_fermi_level_per_eV_per_atom": 0.58, "mean_states_per_eV_per_atom_in_ranges_from_the_fermi_level": {"−1.5 to 0 eV": 0.71, "−0.3 to 0 eV": 0.38, "0 to 0.3 eV": 0.88, "0 to 1.5 eV": 1.18}, "shares_at_the_fermi_level_percent": {"La 5d": 77, "La 4f": 13, "In 5p": 5, "N 2p": 1, "the rest": 4}, "states_at_the_fermi_level_per_eV_per_atom_of_its_element": {"La 5d": 0.74, "La 4f": 0.12, "In 5s": 0.009, "In 5p": 0.13, "N 2p": 0.05, "F 2p": 0.02}}, "ground_state": {"method": "r²SCAN+rVV10", "program": "our DFT code", "energy_above_hull_meV_per_atom": 4, "magnetic_order": "none"}, "notes_on_the_results": {"notes": ["Within 1.5 eV of the Fermi level the density of states, per eV and atom and averaged over about 0.1 eV, is highest (1.68) at +0.95 eV. Within 1.5 eV of the Fermi level it is lowest (0.35) at −0.15 eV."]}, "run_times": {"this_property": ["Our DFT code, r²SCAN+rVV10 single point with density of states (10 atoms, 6×6×6 k-mesh, 11×11×11 k-mesh for the density of states): 13 s on 16 vCPUs (AMD EPYC)."]}}